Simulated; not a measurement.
{"material": "Au₈Al₃ with Ni on 10 of 32 Au sites", "family": "alloyed compounds of solder joints and wire bonds", "design": {"compound": "Au8Al3", "pad_additive": "Ni", "pad_percent": 30, "solder_additive": "none", "solder_percent": 50}, "formula": "Au11Ni5Al6", "started_from": "a structure of the plain compound from a list of calculated crystals, which a learned potential may have relaxed", "space_group_of_that_start": "R-3c", "method": "r²SCAN, at 0 K, with the cell and atoms relaxed and without spin–orbit coupling", "check_against_measurements": {"summary": "For plain compounds the change of volume passed its check against diffraction, where differences between two missed by 1.6 percentage points (root mean square, 106 crystals), or 2.1 for those of Fe and Co (19). So did an additive's effect on it in alloys without Fe or Co, missing by 0.8 in 10 series. The heat was compared with calorimetry on 52 crystals, and on 11 additions, whose effects it missed by 3.7 kJ for each mole of atoms, against a bar of 2.5, and the energy above rivals is unchecked.", "properties": {"change of volume": {"bar": "missed, with an error in an additive's effect of 1.01 percentage points in alloys with Fe or Co, the only ones that missed, against a bar of 1 and 1.7 for predicting no change", "least_change_taken_as_resolved": "2.2 percentage points"}, "heat of reaction": {"bar": "missed, with an error in a change of 11 kJ for each mole of atoms, against a bar of 8 and 27 for predicting no change", "least_change_taken_as_resolved": "11.1 kJ/mol of atoms"}}}, "warnings": "The compound is in the lowest of the ordered structures that were tried, which isn't always the one that is known, and it may form only when hot or under pressure. Most measured compounds of Cu, Ni, Fe and Co give out more heat than is calculated, so a positive heat needn't mean that one doesn't form. The rivals are the elements and a list of binary compounds, calculated in the same way, with no solid solutions or ternary compounds. Phonons aren't tested.", "volume_change_on_forming_from_the_solid_elements_percent": -3.05, "heat_of_formation_kJ_per_mole_of_atoms": -28.24, "energy_above_its_rivals_kJ_per_mole_of_atoms": 6.09, "rivals_lowest_mixture_by_shares_of_the_atoms": {"Au": 0.318, "Au4Al": 0.227, "NiAl": 0.455}, "largest_move_of_an_atom_on_relaxing_angstrom": 1.02, "largest_strain_of_the_cells_shape_percent": 3.7, "passes_the_test_of_stability": false, "test_of_stability": "On relaxing, no atom moves by over 0.6 Å and the cell's shape strains by at most 12%. The crystal also lies at most 5 kJ for each mole of atoms above its rivals, or, if the compound without additives already lies above its own rivals, at most 5 kJ more than that.", "volume_cubic_angstrom_per_atom": 15.026, "density_g_per_cm3": 13.171, "structure_before_relaxing": {"cell_angstrom": [[7.4965, 0.0, 0.0], [3.7483, 6.4922, 0.0], [3.7483, 2.1641, 13.6653]], "symbols": ["Al", "Al", "Al", "Al", "Al", "Al", "Al", "Al", "Al", "Al", "Al", "Al", "Au", "Au", "Ni", "Ni", "Au", "Au", "Au", "Au", "Au", "Au", "Au", "Au", "Au", "Ni", "Au", "Ni", "Au", "Au", "Ni", "Au", "Au", "Au", "Au", "Au", "Au", "Ni", "Ni", "Ni", "Ni", "Au", "Ni", "Au"], "fractional_positions": [[0.5, 0.5, 0.5], [0.0, -0.0, 0.0], [0.65627, 0.65627, 0.0312], [0.84373, 0.84373, 0.4688], [0.34373, 0.34373, 0.9688], [0.15627, 0.15627, 0.5312], [0.25, 0.93373, 0.25], [0.93373, 0.56627, 0.25], [0.56627, 0.25, 0.25], [0.75, 0.06627, 0.75], [0.06627, 0.43373, 0.75], [0.43373, 0.75, 0.75], [0.71751, 0.71751, 0.84747], [0.78249, 0.78249, 0.65253], [0.28249, 0.28249, 0.15253], [0.21751, 0.21751, 0.34747], [0.43714, 0.43714, 0.68857], [0.06286, 0.06286, 0.81143], [0.56286, 0.56286, 0.31143], [0.93714, 0.93714, 0.18857], [0.50379, 0.79609, 0.55118], [0.79609, 0.14893, 0.55118], [0.14893, 0.5038, 0.55118], [0.9962, 0.35107, 0.94882], [0.35107, 0.70391, 0.94882], [0.70391, 0.9962, 0.94882], [0.4962, 0.20391, 0.44882], [0.20391, 0.85107, 0.44882], [0.85107, 0.49621, 0.44882], [0.00379, 0.64893, 0.05118], [0.64893, 0.29609, 0.05118], [0.29609, 0.00379, 0.05118], [0.85277, 0.37499, 0.65713], [0.37499, 0.1151, 0.65713], [0.1151, 0.85277, 0.65713], [0.64723, 0.3849, 0.84287], [0.3849, 0.12501, 0.84287], [0.12501, 0.64723, 0.84287], [0.14723, 0.62501, 0.34287], [0.62501, 0.8849, 0.34287], [0.8849, 0.14723, 0.34287], [0.35277, 0.6151, 0.15713], [0.6151, 0.87499, 0.15713], [0.87499, 0.35277, 0.15713]]}, "structure_after_relaxing": {"cell_angstrom": [[7.438, -0.1022, 0.1401], [3.6313, 6.3402, 0.197], [3.9446, 2.3506, 14.0326]], "symbols": ["Al", "Al", "Al", "Al", "Al", "Al", "Al", "Al", "Al", "Al", "Al", "Al", "Au", "Au", "Ni", "Ni", "Au", "Au", "Au", "Au", "Au", "Au", "Au", "Au", "Au", "Ni", "Au", "Ni", "Au", "Au", "Ni", "Au", "Au", "Au", "Au", "Au", "Au", "Ni", "Ni", "Ni", "Ni", "Au", "Ni", "Au"], "fractional_positions": [[0.49417, 0.55827, 0.45517], [-0.06221, -0.01362, 0.04976], [0.64308, 0.63429, 0.04946], [0.87791, 0.87443, 0.44872], [0.34879, 0.30981, 0.98188], [0.17029, 0.20834, 0.50546], [0.25357, 0.94419, 0.26964], [0.9562, 0.52732, 0.2314], [0.56313, 0.1936, 0.227], [0.74769, 0.08157, 0.74867], [0.06854, 0.47131, 0.74852], [0.42549, 0.75159, 0.76158], [0.73429, 0.73745, 0.85414], [0.74383, 0.82073, 0.65312], [0.27826, 0.25043, 0.15361], [0.22613, 0.25088, 0.33259], [0.47026, 0.44853, 0.66569], [0.02801, -0.02042, 0.85383], [0.58569, 0.56893, 0.26845], [0.91609, 0.8799, 0.26086], [0.51291, 0.8331, 0.52889], [0.79827, 0.1864, 0.53416], [0.15152, 0.5609, 0.55112], [0.97258, 0.32745, 0.94406], [0.35331, 0.69537, 0.9586], [0.67355, 0.98505, 0.97286], [0.53228, 0.21571, 0.40693], [0.18736, 0.91952, 0.44611], [0.87231, 0.53704, 0.41786], [-0.00262, 0.61955, 0.04129], [0.61035, 0.30101, 0.05393], [0.30088, -0.03092, 0.07415], [0.88108, 0.37165, 0.66001], [0.32101, 0.13226, 0.66252], [0.11917, 0.85918, 0.66082], [0.65229, 0.36605, 0.85245], [0.38058, 0.13444, 0.84471], [0.20575, 0.57009, 0.84194], [0.21288, 0.60689, 0.3647], [0.53938, 0.8851, 0.34175], [0.91651, 0.19973, 0.34081], [0.29844, 0.57615, 0.17612], [0.64632, 0.89787, 0.15232], [0.8947, 0.27283, 0.15239]]}, "additives_sites": "One ordered arrangement, the lowest that the learned potential PET-MAD found on relaxing candidates. It also gave the starting volume.", "unused_percentage": "Where the design's additive is \"none\", nothing is added, and the percentage beside it has no effect.", "run_times": ["search of arrangements with the learned potential PET-MAD (44 atoms): 1,119 s on 16 vCPUs (Intel Xeon).", "r²SCAN relaxation of the cell (44 atoms): 7,847 s on 16 vCPUs (Intel Xeon).", "r²SCAN relaxation of the cell, 2 runs (44 atoms): 4,909 to 4,980 s each on 60 vCPUs (AMD EPYC).", "r²SCAN bands in the DFT code (44 atoms): 179 s on 60 vCPUs (AMD EPYC)."]}